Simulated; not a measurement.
{"step": "Al(EtCp)(CH3)* → Al(EtCp)* + CH3*", "abbreviations": {"EtCp": "ethylcyclopentadienyl, C7H9"}, "face": "NiAl(110)", "about": "Part of a network of reactions for the thermal atomic layer deposition of NiAl on itself. The slab was cut from the crystal at rev-vdW-DF2's lattice (a = 2.881 Å), and is 6.2 Å thick, with its lowest 50% of atoms held and Al and Ni outermost. In rev-vdW-DF2 it had the lowest surface energy of 8 endings of 5 low-index faces that aren't polar, each in its smallest cell, at chemical potentials midway between those of the film's equilibria with its two neighbouring solids. In rev-vdW-DF2's tests of this slab with Cl, CO and an adatom, a finer k-mesh than the energies' moved an energy of adsorption by up to 0.02 eV (1.2%), a wider cell (where the site was the same) by 0.01 eV (1.1%), and more held layers by 0.04 eV (2.9%), where the percentages are of those energies' mean size.", "method": "Plane-wave PAW DFT in our DFT code. rev-vdW-DF2 made the structures and vibrations, from starts that learned potentials proposed, and r²SCAN+rVV10, optB88-vdW and RPBE are single points on those structures. optB88-vdW is close kin to rev-vdW-DF2, so their agreement shows little, and RPBE has no dispersion, so it binds large fragments too weakly. A star marks what is adsorbed. Each fragment is alone in its cell on a clean face, where a film that grows is crowded and rough. Energies are electronic, with no zero-point energy unless they say so. The slab is Al32Ni32, with its lowest 32 atoms held, in a cell of 0.94 nm² by 25 Å, with a dipole correction. Its k-mesh is 2×2 shifted for structures and 3×3 for energies, which are extrapolated from a Gaussian smearing of 0.2 eV. Each energy had a search for lower electronic states. rev-vdW-DF2's also tested for a magnet, and the other methods have spin only where it found one. Wavenumbers are with the slab held still, so by the reduced mass the stretch of a bond to one of its atoms is too low, by up to about half where that atom is much the lighter. Reactants and products are each at their lowest found, and apart, from runs that aren't among those timed here. Atoms count as bonded within 1.22 times the sum of their covalent radii plus 0.1 Å, and hollows of different stacking aren't told apart.", "search": "The learned potential PET-MAD began 18 scans and 40 guesses with the bonds half made, and refined the lowest, which it also tried at 24 other places. Another learned potential climbed from 32 copies of the lowest tops. DFT tried 4 of the lowest paths, and a lower one may exist. Moves between sites and conformers are taken to be faster than the step. One calculator jumped between all these structures, which is the likely cause of any warning on its trajectory's energy.", "known_errors": ["Against 15 barriers of small molecules on Ru, Rh, Ir and NiAl, derived from measurements (three are those of functionals that match molecular beams, one of them RPBE), the mean absolute error was 0.41 eV (46% of the mean size) in rev-vdW-DF2, 0.50 (55%) in r²SCAN+rVV10, 0.35 (39%) in optB88-vdW and 0.16 (18%) in RPBE. On average rev-vdW-DF2 put the 7 from the gas 0.56 eV (77%) too low, the 5 splittings on the surface 0.29 eV (31%) too low and the 3 recombinations 0.28 eV (22%) too high. In rev-vdW-DF2, 29 differences between them of over 0.2 eV (0.87 on average) were 58% off, and 86% had the right sign. So rev-vdW-DF2 missed our pass mark (0.2 eV and 25%, with differences under 50% off and 85% right in sign). RPBE met it. Trends between faces are barely tested. No measured case had a halogen, a precursor or a large ligand, or was on Mo or a silicide.", "In all 26 whole reactions that were checked against tabulated enthalpies (of metal halides, carbonyls and RuO₄), all four methods put the way from the gaseous precursor to the film too far uphill, by a mean 1.6 to 1.9 eV a molecule (47% to 57% of the mean size). Their spread doesn't show this error, and how it's shared among the steps is unknown.", "A random 162 steps were searched again on PET-MAD alone, about three times as hard and from another seed. In rev-vdW-DF2 its top was over 0.1 eV lower (about 14% of a typical barrier) in 24, and that much higher in 11. Only 10 of the lower ones were converged saddles that lead to the products, and those were at most 0.5 eV lower.", "As a test of the program alone, VASP made r²SCAN+rVV10 single points on the same structures for 1099 steps of smaller fragments without spin. Its barriers differed from our DFT code's by a mean 0.004 eV (0.6% of their mean size), and by at most 0.03."], "outcome": "The top is a saddle that was converged on DFT's forces, with a negative curvature along its mode. DFT relaxations from its two sides gave the structures before and after it. Those could stop at 0.05 eV/Å, so either may be a shelf and no true minimum.", "top_above_the_reactants_eV": {"rev-vdW-DF2": 0.3, "r²SCAN+rVV10": 0.26, "optB88-vdW": 0.33, "RPBE": 0.26, "range": "0.07 eV, 24% of their mean size (0.07 eV without RPBE)"}, "reaction_energy_eV": {"rev-vdW-DF2": -0.09, "r²SCAN+rVV10": -0.36, "optB88-vdW": 0.05, "RPBE": -0.23, "range": "0.41 eV, 225% of their mean size (0.41 eV without RPBE)", "signs": "differ"}, "rates": {"about": "By transition-state theory, at kT/h over the highest in free energy of the top and the two sides, with no tunnelling, diffusion or count of equivalent paths. Where two fragments meet, a constant is per site, and is to be multiplied by both coverages. The adsorbate's atoms vibrate harmonically on a rigid slab, with imaginary modes and those under 50 cm⁻¹ raised to that, which understates the entropy of what is loosely bound.", "°C": [200, 300, 400], "forward": {"rev-vdW-DF2_zero_point_change_to_the_top_eV": 0.02, "rev-vdW-DF2_prefactor_over_the_top_at_300_°C_per_s": "9.8e+11", "log10_rate_constant_per_s": {"rev-vdW-DF2": [8.6, 9.2, 9.6], "r²SCAN+rVV10": [9.1, 9.6, 9.9], "optB88-vdW": [8.3, 9.0, 9.4], "RPBE": [9.1, 9.6, 10.0], "range": [0.8, 0.6, 0.6], "range_without_RPBE": [0.8, 0.6, 0.5]}}, "backward": {"rev-vdW-DF2_zero_point_change_to_the_top_eV": -0.01, "rev-vdW-DF2_prefactor_over_the_top_at_300_°C_per_s": "8.2e+12", "log10_rate_constant_per_s": {"rev-vdW-DF2": [8.8, 9.6, 10.1], "r²SCAN+rVV10": [6.4, 7.6, 8.4], "optB88-vdW": [10.1, 10.6, 11.0], "RPBE": [7.9, 8.8, 9.4], "range": [3.7, 3.0, 2.6], "range_without_RPBE": [3.7, 3.0, 2.6]}}}, "in_rev-vdW-DF2": {"apart": {"Al(EtCp)(CH3)*": "Al to 2 Al and 2 Ni", "Al(EtCp)*": "Al to 2 Al and 2 Ni", "CH3*": "C to 1 Al and 2 Ni"}, "along_the_path": {"before": {"eV_against_the_top_on_the_structures_mesh": -0.24, "parting_Al1–C2_Å": 2.0, "bonded": "Al to 2 Al and 2 Ni"}, "top": {"eV_against_the_top_on_the_structures_mesh": 0.0, "parting_Al1–C2_Å": 2.59, "bonded": "Al to 2 Al and 2 Ni; C to 1 Al"}, "after": {"eV_against_the_top_on_the_structures_mesh": -0.17, "parting_Al1–C2_Å": 3.45, "bonded": "Al to 2 Al and 2 Ni; C to 1 Al and 1 Ni"}}, "at_the_top": {"bonds_to_the_slab_Å": {"Al1–Ni(s)": [2.4, 2.43], "Al1–Al(s)": [2.72, 2.84], "C2–Al(s)": [2.11]}, "own_bonds_Å": {"C6–C10": 1.52, "C10–C13": 1.5, "C13–C14": 1.42, "Al1–C16": 2.53, "C14–C16": 1.41, "Al1–C18": 2.15, "C16–C18": 1.42, "Al1–C20": 2.16, "C13–C20": 1.43, "C18–C20": 1.45}, "bader_charge_e": 0.08, "bader_charges_e": {"Al1": 1.58, "C2": -0.75, "C6": 0.03, "C10": 0.06, "C13": -0.09, "C14": -0.12, "C16": -0.11, "C18": -0.34, "C20": -0.35}, "work_function_eV": {"clean": 4.89, "with_it": 4.04}, "d_band_centre_of_the_bonded_atoms_when_clean_eV": -1.53, "largest_move_of_a_slab_atom_Å": 0.27, "wavenumbers_cm-1": "108i 35 51 74 79 99 110 126 159 163 195 218 222 232 305 374 416 462 533 579 600 616 619 743 766 780 823 840 879 903 973 1000 1043 1045 1054 1057 1148 1198 1204 1237 1295 1343 1356 1361 1372 1394 1400 1416 1442 1446 1473 2850 2900 2921 2933 2958 2995 2998 3011 3109 3121 3131 3144", "structure_Å": "Al1 0.00 0.00 1.85; C2 2.13 -1.40 2.32; H3 2.21 -0.51 2.97; H4 3.16 -1.79 2.25; H5 1.54 -2.18 2.83; C6 -2.25 -2.80 3.79; H7 -1.75 -2.88 4.76; H8 -3.03 -3.57 3.74; H9 -1.52 -3.03 2.99; C10 -2.86 -1.41 3.58; H11 -3.43 -1.40 2.63; H12 -3.61 -1.21 4.37; C13 -1.87 -0.29 3.57; C14 -2.14 1.05 3.19; H15 -3.09 1.42 2.81; C16 -0.96 1.82 3.32; H17 -0.85 2.87 3.07; C18 0.08 0.97 3.77; H19 1.09 1.27 4.07; C20 -0.49 -0.36 3.92; H21 0.02 -1.22 4.35; Al(s) -1.71 1.23 -0.05; Al(s) 1.81 -1.25 0.24; Ni(s) 0.81 1.15 -0.14; Ni(s) -0.79 -1.11 -0.13"}}, "run_times": ["a search for a fragment's poses with the learned potential PET-MAD (85 atoms): 1,063 s on 16 vCPUs (AMD EPYC).", "a search for a step's saddles with the learned potential PET-MAD (85 atoms): 1,151 s on 16 vCPUs (AMD EPYC).", "rev-vdW-DF2 search for a saddle and its ends in our DFT code, with the learned potential PET-MAD choosing the steps, 2 runs (85 atoms): 285 to 763 s each on 16 vCPUs (AMD EPYC).", "rev-vdW-DF2 relaxation of a slab in our DFT code (64 atoms): 23 s on 16 vCPUs (AMD EPYC).", "rev-vdW-DF2 single point on a slab in our DFT code, with a search for lower electronic states, 3 runs (64 to 85 atoms): 12 to 210 s each on 16 vCPUs (AMD EPYC).", "r²SCAN+rVV10 single point on a slab in our DFT code, with a search for lower electronic states, 2 runs (64 to 85 atoms): 68 to 104 s each on 16 vCPUs (AMD EPYC).", "optB88-vdW single point on a slab in our DFT code, with a search for lower electronic states, 2 runs (64 to 85 atoms): 25 to 36 s each on 16 vCPUs (AMD EPYC).", "RPBE single point on a slab in our DFT code, with a search for lower electronic states, 2 runs (64 to 85 atoms): 17 to 36 s each on 16 vCPUs (AMD EPYC).", "searches for saddles and their ends with a learned potential, and not DFT (85 atoms): 34 s on one shared H100.", "rev-vdW-DF2 force constants of an adsorbate by finite differences in our DFT code, 4 runs (85 atoms): 321 to 434 s each on 16 vCPUs (AMD EPYC)."]}